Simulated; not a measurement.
{"formula": "LiAlSe2", "space_group": "Pna2_1", "property": "Pockels effect", "method": {"name": "r²SCAN perturbation theory for χ⁽²⁾, the Raman tensors, the Born charges and the vibrations at Γ, in a clamped cell at 0 K and at low optical frequency", "program": "The DFT code for χ⁽²⁾, the Raman tensors and the refractive indices for the vibrations, the Born charges and the clamped permittivity for the crystal's structure, with our own scripts for combining those by Veithen, Gonze and Ghosez's formula", "known_error": "In our tests on ten bulk crystals with gaps over 1.5 eV in r²SCAN, a main entry was typically 16% from the measured one and 0.6 to 1.3 times it, but three or four times off against films of AlN and GaN, and other entries were rougher."}, "notes": ["r is in Voigt's notation, with x, y and z along a, b and c. Symmetry gives the entries that aren't listed, and all change sign in the inverted crystal.", "Each largest value is over all polarisations of the light and directions of the field. The field's sense, which isn't given, is the one that makes r positive, and its parts' signs follow that.", "A field E changes the refractive index n by −n³rE/2.", "The remaining notes are on the crystal's structure and ground state.", "The gap in r²SCAN is typically 20 to 30% too narrow, by our tests."], "structure": {"cell": {"a": 6.855, "b": 8.284, "c": 6.563}, "sites": [["Li", "4a", 0.0865, 0.1221, 0], ["Al", "4a", 0.0733, 0.626, 0.0037], ["Se", "4a", 0.0644, 0.616, 0.3692], ["Se", "4a", 0.0943, 0.1369, 0.39]], "relaxed_in": "r²SCAN", "starting_structure": "a measured one from the Crystallography Open Database"}, "values": {"largest_r_pm_per_V": 0.44, "largest_n3r_pm_per_V": 4.21, "largest_n3r_over_the_permittivity_along_the_field_pm_per_V": 0.63, "of_the_largest_r": {"light_polarised": "at θ = 56° from z and φ = 90° from x", "field": "at θ = 61° from z and φ = 90° from x", "electrons_part_pm_per_V": 0.59, "ions_part_pm_per_V": -0.15, "clamped_permittivity_along_the_field": 6.74, "vibrations_that_give_most": [{"frequency_cm-1": 322, "part_pm_per_V": -0.13, "kinetic_energy": "93% on Li"}]}, "r_pm_per_V": {"r42": 0.42, "r23": 0.41, "r51": 0.4, "r13": 0.36, "r33": -0.23}, "electrons_parts_pm_per_V": {"r42": 0.65, "r23": 0.67, "r51": 0.69, "r13": 0.69, "r33": -1.1}, "ions_parts_pm_per_V": {"r42": -0.23, "r23": -0.27, "r51": -0.29, "r13": -0.33, "r33": 0.88}, "refractive_indices_for_light_polarised": {"along a": 2.144, "along b": 2.112, "along c": 2.151}}, "ground_state": {"method": "r²SCAN", "program": "dft", "energy_above_hull_meV_per_atom": 0, "magnetic_order": "none"}, "notes_on_the_results": {"notes": ["The electrons' response keeps r²SCAN's own gap, which is about 3.8 eV on its k-mesh, though a mesh can miss the band edges. The cell is clamped, as above its acoustic resonances, so the part that a piezoelectric strain adds is left out.", "The product n³r is largest for about the same light and field as r.", "The ratio of n³r to the clamped permittivity along the field is largest for about the same light and field as n³r. That permittivity is 6.67.", "The structure was relaxed with older ones. The vibrations and the Born charges have the older ones too."]}, "run_times": {"this_property": ["r²SCAN DFPT Γ-point phonons, permittivity and Born charges with their ground state (16 atoms, 36 k-points, further k-points of its own for the field's response): 59 s on 16 vCPUs (AMD EPYC).", "r²SCAN DFPT Raman tensors and χ⁽²⁾ with their ground state (16 atoms, 18 k-points, further k-points of its own for the field's response): 3.1 min on 16 vCPUs (Intel Xeon).", "Together these used 65 vCPU-minutes."]}}